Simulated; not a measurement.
{"material": "amorphous SiO₂/largely crystalline HfO₂ with an oxide layer of 75% Sm and 25% Zr", "family": "dipole layers between amorphous silica and largely crystalline hafnia", "design": {"dopant": "Zr", "codopant": "Sm", "share": 75}, "added_cations_1e14_per_cm2": {"Sm": 5.44, "Zr": 1.81}, "method": "Learned potentials made this structure. NEP89 quenched the two films, and PET-MAD relaxed them, and then, with every mass set to 25 u, melted the middle of the stack at 5000 K, held it at 3200 K for 4.5 ps, cooled it to 1400 K in 9 ps and then to 100 K, and relaxed it. r²SCAN in our DFT code at 500 eV (PAW, Γ point, dipole correction) then relaxed it for up to 12 steps, towards 0.12 eV/Å. Atoms tagged 0 stayed where the potentials put them, and those tagged 2 moved as one body. The undoped stacks' and crystalline oxides' values were calculated beforehand in our DFT code, with the same PAW files. A threshold shift is the vacuum step of a blank, which is the same stack with a layer of HfO₂, less this stack's. The learned potential is poor for open 4f shells, so it melted Y in place of Sm, and only the DFT relaxation tells the two apart. There Sm is trivalent, with its 4f electrons held in the core, so their levels are left out of the gap.", "check_against_measurements": "This method missed its check: for six elements, differences between mean shifts were 0.32 V off, where 0.25 was allowed and predicting no change gives 0.44. That supports a large change's direction, and not its size. The other quantities are unchecked. No measured shift was compared for Sm. No measured shift was compared for Zr.", "limits": "There is no silicon channel, gate metal or fixed charge, and the layer was put at the interface by hand. The potentials have no explicit long-range electrostatics. PET-MAD's energies favour large dipoles more than r²SCAN's do, so it probably exaggerates differences between layers. The slab's free faces can set its gap. The melt's height is fixed by an assumed volume for each oxide, which the added thickness mostly repeats.", "note": "This is one small glass. Its step scatters from glass to glass by 0.6 to 1.2 V, depending on the layer, so only the mean of many is a prediction. A state's shares are as our DFT code divides it among the atoms, and another division would give other shares.", "caution": "Some of these results are doubtful; see the notes after them.", "zero_of_the_shifts": "The blank only adds HfO₂ to HfO₂, which should shift nothing, yet its vacuum step lies 0.26 ± 0.05 V from that of the stack with no layer, for an unknown cause. So the zero of these shifts is unsure by about that much, and those from the blank were mostly more negative than the measured ones.", "threshold_shift_of_all_cells_V": {"mean": -0.406, "standard_error": 0.067, "cells": 128, "mean_from_the_stack_with_no_layer": -0.142}, "r2SCAN": {"vacuum_step_hafnia_less_silica_eV": -0.117, "slab_gap_eV": 3.792, "highest_filled_state_shares": {"O": 0.94, "Si": 0.0, "Hf": 0.06, "Zr": 0.0, "Sm": 0.0}, "lowest_empty_state_shares": {"O": 0.48, "Si": 0.03, "Hf": 0.04, "Zr": 0.01, "Sm": 0.44}, "threshold_shift_V": -1.737, "largest_force_left_eV_per_angstrom": 0.051, "dopants": {"Sm": {"effective_coordination_number": 5.57, "oxygen_bond_angstrom": 2.349, "share_of_its_oxygens_on_Si": 0.36, "share_of_its_oxygens_on_Hf": 0.68}, "Zr": {"effective_coordination_number": 4.85, "oxygen_bond_angstrom": 2.075, "share_of_its_oxygens_on_Si": 0.45, "share_of_its_oxygens_on_Hf": 0.64}}, "Si_O_Si_bridges": 42, "oxygens_on_one_Si": 12, "O_O_bonds": 0}, "structure_from_the_learned_potentials": {"cell_angstrom": [10.5, 10.5, 29.0], "elements": "O O O O O O O O O O Si O O Si O Si O Si Si Si O O Si O Si Si O O O O O O O O O Si Si Si Si O O O O Si Si Si Si O O O O O O Si O Si Si Si O Si Si O O O Si O O O O O O O Hf O O Hf O O O Hf Hf O Hf O Hf Hf Hf Hf O Hf O O Hf O O O Hf Hf Hf O O O O O O O O O O O O Hf Hf O Hf Hf O O O Hf O O Hf O O O O O Hf O O O O O O Hf O O Hf O O O O Hf Zr O Sm O O Sm O Sm O O O O O Sm O Sm Sm O O Zr O", "tags": "000000101001100110010111001110000001011111110011010100101011101010111111111211222211112211212122112222211112221211221211111121212122122122112222111111111111111111111", "positions_angstrom": [[5.554, 1.892, 6.109], [6.562, 4.452, 5.601], [10.26, 9.547, 7.546], [0.335, 1.472, 8.665], [4.855, 10.169, 7.474], [3.696, 0.195, 5.133], [8.069, 6.19, 12.038], [0.95, 10.071, 5.22], [9.698, 8.259, 11.827], [6.982, 8.707, 7.574], [5.445, 3.518, 6.403], [4.108, 6.256, 15.393], [4.522, 0.761, 11.32], [2.313, 3.588, 6.037], [0.058, 5.784, 7.812], [3.561, 7.014, 9.385], [2.921, 5.73, 12.019], [0.138, 5.9, 6.198], [1.889, 1.726, 8.269], [3.855, 7.077, 12.189], [4.656, 7.613, 8.379], [1.976, 7.018, 8.99], [0.62, 5.017, 14.14], [7.867, 3.683, 9.647], [2.177, 0.62, 5.593], [10.296, 10.442, 8.875], [3.124, 7.86, 18.291], [10.47, 0.056, 12.466], [6.598, 4.072, 11.914], [8.821, 9.131, 5.516], [3.919, 3.954, 5.945], [5.776, 3.847, 7.993], [0.394, 7.495, 5.848], [2.238, 0.575, 7.201], [6.264, 9.827, 5.333], [6.01, 0.179, 11.051], [7.304, 8.705, 5.961], [3.283, 1.724, 11.063], [0.784, 5.918, 9.247], [0.028, 5.899, 12.887], [9.053, 10.343, 9.989], [6.459, 5.798, 9.941], [3.276, 8.105, 13.236], [2.952, 4.716, 10.744], [7.601, 5.665, 6.043], [6.919, 4.729, 8.797], [7.607, 2.938, 11.086], [6.429, 9.985, 12.452], [7.612, 5.646, 7.666], [3.774, 7.845, 10.748], [9.173, 5.46, 5.597], [8.805, 2.835, 12.175], [2.057, 3.175, 7.584], [10.387, 9.056, 6.004], [0.787, 9.672, 10.011], [5.102, 0.3, 5.989], [5.672, 6.753, 15.569], [5.566, 8.991, 8.339], [1.474, 4.625, 10.029], [10.091, 9.698, 11.165], [6.591, 5.709, 11.547], [7.103, 7.134, 5.506], [5.868, 8.267, 14.984], [1.957, 2.213, 5.171], [9.61, 6.651, 11.764], [1.336, 4.87, 5.687], [5.937, 9.628, 9.8], [5.412, 6.491, 12.321], [3.885, 5.434, 9.623], [10.087, 6.302, 10.262], [2.828, 1.543, 9.531], [6.887, 1.536, 10.779], [2.735, 0.651, 16.38], [4.854, 3.577, 16.018], [8.173, 7.409, 20.208], [1.186, 7.218, 22.335], [6.982, 5.153, 18.934], [8.255, 2.877, 20.354], [8.185, 5.853, 23.811], [9.936, 4.553, 23.439], [4.688, 1.969, 22.338], [4.688, 5.85, 23.807], [10.163, 3.888, 19.933], [8.137, 0.039, 19.444], [2.544, 9.208, 19.609], [10.052, 7.404, 19.203], [6.434, 9.802, 23.437], [6.438, 4.557, 23.438], [3.921, 0.28, 14.551], [5.986, 0.295, 19.734], [6.434, 8.329, 22.045], [4.828, 1.944, 20.279], [1.185, 1.967, 22.339], [1.426, 7.176, 20.189], [1.184, 8.658, 23.86], [8.184, 0.6, 23.814], [8.02, 9.641, 17.532], [10.062, 0.676, 19.41], [9.934, 9.804, 23.438], [2.937, 3.079, 22.053], [9.936, 3.079, 22.051], [8.183, 8.659, 23.857], [4.689, 3.41, 23.864], [7.957, 3.271, 16.288], [2.716, 5.427, 17.496], [4.714, 6.971, 20.19], [2.177, 2.674, 16.806], [4.682, 0.6, 23.81], [9.936, 8.329, 22.048], [2.936, 8.33, 22.048], [8.463, 7.71, 17.672], [8.185, 7.217, 22.332], [3.04, 5.85, 19.508], [0.376, 9.399, 19.638], [4.685, 7.218, 22.333], [2.937, 4.553, 23.44], [0.977, 1.931, 20.295], [1.186, 5.849, 23.808], [6.851, 5.682, 15.032], [6.304, 3.533, 19.837], [9.69, 5.428, 18.766], [2.202, 1.308, 12.162], [2.166, 7.373, 16.548], [10.11, 2.64, 18.405], [8.187, 3.41, 23.864], [6.295, 9.137, 18.532], [9.933, 5.801, 21.852], [6.442, 1.857, 14.409], [8.186, 1.967, 22.339], [0.523, 7.553, 17.498], [1.185, 3.407, 23.867], [2.928, 0.552, 21.853], [4.523, 1.015, 17.113], [2.936, 5.802, 21.853], [9.931, 0.551, 21.854], [6.418, 7.197, 19.168], [4.685, 8.658, 23.861], [6.433, 0.552, 21.853], [6.119, 2.083, 16.462], [4.348, 9.806, 20.065], [1.183, 0.599, 23.812], [6.437, 5.802, 21.85], [6.438, 3.08, 22.05], [2.934, 9.805, 23.438], [3.094, 4.381, 15.825], [9.708, 0.285, 17.37], [10.164, 2.241, 16.366], [1.228, 5.947, 15.302], [2.235, 0.309, 18.359], [0.422, 2.175, 13.024], [6.534, 2.046, 18.488], [2.132, 9.894, 13.559], [3.573, 3.318, 11.202], [6.04, 6.704, 17.184], [1.04, 1.135, 14.888], [1.626, 4.369, 19.802], [4.36, 4.287, 19.482], [2.848, 2.553, 19.185], [2.171, 9.223, 15.756], [8.024, 5.455, 17.075], [7.568, 3.732, 14.087], [9.898, 3.949, 14.568], [1.828, 3.933, 13.925], [5.825, 10.21, 14.361], [7.014, 0.083, 16.105]]}, "structure_after_r2SCAN": {"cell_angstrom": [10.5, 10.5, 29.0], "elements": "O O O O O O O O O O Si O O Si O Si O Si Si Si O O Si O Si Si O O O O O O O O O Si Si Si Si O O O O Si Si Si Si O O O O O O Si O Si Si Si O Si Si O O O Si O O O O O O O Hf O O Hf O O O Hf Hf O Hf O Hf Hf Hf Hf O Hf O O Hf O O O Hf Hf Hf O O O O O O O O O O O O Hf Hf O Hf Hf O O O Hf O O Hf O O O O O Hf O O O O O O Hf O O Hf O O O O Hf Zr O Sm O O Sm O Sm O O O O O Sm O Sm Sm O O Zr O", "tags": "000000101001100110010111001110000001011111110011010100101011101010111111111211222211112211212122112222211112221211221211111121212122122122112222111111111111111111111", "positions_angstrom": [[5.554, 1.892, 6.109], [6.562, 4.452, 5.601], [10.26, 9.547, 7.546], [0.335, 1.472, 8.665], [4.855, 10.169, 7.474], [3.696, 0.195, 5.133], [7.947, 6.122, 11.983], [0.95, 10.071, 5.22], [9.365, 8.325, 11.72], [6.982, 8.707, 7.574], [5.445, 3.518, 6.403], [3.754, 6.442, 15.41], [4.379, 0.738, 11.396], [2.313, 3.588, 6.037], [0.058, 5.784, 7.812], [3.524, 7.034, 9.362], [2.856, 5.784, 12.022], [0.138, 5.9, 6.198], [1.889, 1.726, 8.269], [3.779, 7.144, 12.157], [4.656, 7.613, 8.379], [1.943, 7.043, 8.954], [0.323, 5.186, 14.133], [7.841, 3.693, 9.65], [2.177, 0.62, 5.593], [10.296, 10.442, 8.875], [2.755, 8.01, 18.296], [10.212, 0.103, 12.421], [6.344, 4.102, 11.753], [8.821, 9.131, 5.516], [3.919, 3.954, 5.945], [5.776, 3.847, 7.993], [0.394, 7.495, 5.848], [2.238, 0.575, 7.201], [6.264, 9.827, 5.333], [5.88, 0.196, 11.052], [7.304, 8.705, 5.961], [3.178, 1.745, 11.077], [0.739, 5.968, 9.255], [-0.111, 6.083, 12.833], [8.964, 10.423, 9.877], [6.413, 5.86, 9.85], [3.237, 8.188, 13.197], [2.884, 4.753, 10.766], [7.601, 5.665, 6.043], [6.919, 4.729, 8.797], [7.404, 2.955, 11.049], [6.36, 10.055, 12.444], [7.612, 5.646, 7.666], [3.687, 7.891, 10.71], [9.173, 5.46, 5.597], [8.532, 2.856, 12.184], [2.057, 3.175, 7.584], [10.387, 9.056, 6.004], [0.669, 9.651, 10.068], [5.102, 0.3, 5.989], [5.313, 6.943, 15.576], [5.566, 8.991, 8.339], [1.402, 4.677, 10.054], [9.869, 9.748, 11.122], [6.456, 5.74, 11.449], [7.103, 7.134, 5.506], [5.553, 8.44, 14.984], [1.957, 2.213, 5.171], [9.436, 6.719, 11.689], [1.336, 4.87, 5.687], [5.861, 9.631, 9.81], [5.332, 6.556, 12.244], [3.83, 5.453, 9.64], [10.013, 6.386, 10.22], [2.841, 1.546, 9.515], [6.679, 1.576, 10.676], [2.381, 0.798, 16.322], [4.53, 3.747, 15.878], [7.751, 7.626, 20.192], [0.762, 7.442, 22.32], [6.61, 5.342, 18.946], [7.868, 2.983, 20.321], [7.762, 6.076, 23.796], [9.512, 4.777, 23.425], [4.264, 2.193, 22.323], [4.264, 6.073, 23.792], [9.778, 4.115, 19.949], [7.664, 0.214, 19.464], [2.097, 9.389, 19.561], [9.649, 7.66, 19.214], [6.01, 10.025, 23.422], [6.015, 4.78, 23.423], [3.637, 0.41, 14.561], [5.541, 0.492, 19.724], [6.01, 8.553, 22.03], [4.442, 2.164, 20.264], [0.761, 2.191, 22.325], [1.02, 7.424, 20.174], [0.761, 8.882, 23.846], [7.76, 0.824, 23.8], [7.566, 9.829, 17.552], [9.561, 0.917, 19.446], [9.51, 10.027, 23.423], [2.513, 3.302, 22.039], [9.512, 3.303, 22.037], [7.759, 8.882, 23.842], [4.265, 3.633, 23.85], [7.559, 3.404, 16.258], [2.342, 5.562, 17.494], [4.295, 7.193, 20.195], [1.821, 2.847, 16.718], [4.258, 0.824, 23.795], [9.512, 8.552, 22.033], [2.512, 8.554, 22.033], [8.116, 7.953, 17.668], [7.761, 7.441, 22.318], [2.644, 6.042, 19.51], [-0.066, 9.657, 19.635], [4.261, 7.441, 22.319], [2.513, 4.777, 23.425], [0.542, 2.131, 20.284], [0.763, 6.072, 23.794], [6.475, 5.894, 15.001], [5.917, 3.722, 19.82], [9.325, 5.673, 18.813], [2.004, 1.364, 12.079], [1.806, 7.523, 16.578], [9.736, 2.891, 18.394], [7.763, 3.634, 23.85], [5.854, 9.304, 18.54], [9.509, 6.024, 21.838], [6.081, 1.956, 14.354], [7.762, 2.19, 22.325], [0.163, 7.742, 17.51], [0.761, 3.631, 23.853], [2.504, 0.775, 21.839], [4.096, 1.286, 17.19], [2.512, 6.026, 21.839], [9.508, 0.775, 21.84], [5.996, 7.367, 19.182], [4.261, 8.881, 23.846], [6.009, 0.775, 21.839], [5.72, 2.23, 16.438], [3.875, 10.049, 20.023], [0.759, 0.822, 23.797], [6.014, 6.025, 21.836], [6.015, 3.304, 22.036], [2.51, 10.028, 23.424], [2.755, 4.548, 15.8], [9.24, 0.48, 17.414], [9.783, 2.396, 16.333], [0.904, 6.119, 15.295], [1.8, 0.422, 18.241], [0.188, 2.304, 12.957], [6.138, 2.256, 18.453], [1.875, 9.902, 13.494], [3.472, 3.34, 11.225], [5.683, 6.891, 17.182], [0.75, 1.238, 14.846], [1.213, 4.592, 19.822], [3.993, 4.519, 19.471], [2.453, 2.715, 19.114], [1.862, 9.332, 15.713], [7.73, 5.656, 17.059], [7.17, 3.908, 14.062], [9.554, 4.202, 14.534], [1.534, 4.101, 13.929], [5.544, 10.355, 14.297], [6.569, 0.258, 16.109]]}, "notes_on_the_results": {"known_limit": "Where our DFT code holds a lanthanide's 4f shell in the core, it uses pslibrary's PAW files with an added f projector. That projector was set by agreement with VASP, so a repeat in VASP isn't wholly independent. "}, "run_times": ["melt and quench of 2 cells with the learned potential PET-MAD, 64 runs (165 atoms): 2,221 to 6,675 s each on 4 vCPUs (AMD EPYC, Intel Xeon).", "r²SCAN relaxation in our DFT code, 128 runs (165 atoms): 161 to 1,222 s each on 16 vCPUs (AMD EPYC, Intel Xeon).", "HSE06 single point in our DFT code, 4 runs (165 atoms): 526 to 1,057 s each on 16 vCPUs (AMD EPYC, Intel Xeon)."]}